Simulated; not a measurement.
{"formula": "URe2", "space_group": "Cmcm", "property": "magnetic ground state among collinear orders", "method": {"name": "r²SCAN", "program": "dft", "known_error": "On compounds of Ce, Yb and the actinides in our tests, it told rightly whether a magnet has a net moment or is an antiferromagnet in 29 of 41, and gave moments to 30 of 43 that have no magnetic order. Its competing phases and elements may have used any of our builds. Put on one zero, their energies agreed within 0.13 meV per atom in nine of ten, but about one magnetic run in fifty ended in another state."}, "notes": ["The moments are spins alone, and a site's is that within a sphere whose radius is about 0.4 of its atom's shortest bond.", "A label such as Re1 counts that element's sites, in the structure's order.", "The values with spin–orbit coupling rest on a further run, with no atom moved and the spins started along c. All the others leave it out. A small change in an actinide's spin doesn't show that the coupling matters little.", "The polarisation is averaged over about 0.1 eV.", "A partly filled 5f shell has several states in r²SCAN, and a calculation can end in one that is up to 0.1 eV per atom above the lowest, with another gap and another ranking of the magnetic orders. In our tests, r²SCAN's volumes for metals with moments on uranium ran from 4% too small to 7% too large.", "The moments on uranium are the spins alone, without the orbital moment, which opposes the spin and is usually as large or larger. The real moments on uranium, and their order, may be quite different, and in many such metals they vanish.", "DFT can miss strong correlation in the 5f bands of uranium, so the real states at the Fermi level may be quite different.", "r²SCAN can give a metal moments that are too large, or that the real one lacks, and can choose the wrong order."], "caution": "Some of these results are doubtful; see the notes after them.", "values": {"magnetic_order": "ferromagnetic", "kind_of_order_is_decided_in_this_method": true, "net_moment_μB_per_formula_unit": 1.63, "magnetisation_T": 0.35, "site_moments_μB": {"U": 1.63, "Re1": -0.11, "Re3": -0.18}, "spin_polarisation_at_fermi_level_percent": 35, "with_spin_orbit": {"sizes_of_spin_moments_μB": {"U": 1.37, "Re": {"from": 0.02, "to": 0.14}}, "net_spin_moment_μB_per_formula_unit": 1.42}, "without_it_on_the_same_k_points": {"sizes_of_spin_moments_μB": {"U": 1.63, "Re": {"from": 0.03, "to": 0.19}}, "net_spin_moment_μB_per_formula_unit": 1.64}, "list_of_orders": [{"order": "parallel spins", "energy_meV_per_magnetic_atom": 0}, {"order": "spins opposed in all of the U–U pairs at 3.10 Å, none at 3.12 Å and none at 3.48 Å", "energy_meV_per_magnetic_atom": 17.1}, {"order": "spins opposed in half of the U–U pairs at 3.10 Å, none at 3.12 Å and 1/4 at 3.48 Å", "energy_meV_per_magnetic_atom": 20}, {"order": "spins opposed in none of the U–U pairs at 3.10 Å, none at 3.12 Å and half at 3.48 Å", "energy_meV_per_magnetic_atom": 23}]}, "structure": {"cell": {"a": 5.885, "b": 8.639, "c": 8.589}, "sites": [["U", "8f", 0, 0.334, 0.0682], ["Re", "4a", 0, 0, 0], ["Re", "4c", 0, 0.8225, 0.25], ["Re", "8g", 0.2527, 0.0807, 0.25]], "relaxed_in": "r²SCAN", "starting_structure": "a measured one from the Crystallography Open Database"}, "ground_state": {"method": "r²SCAN", "program": "dft", "energy_above_hull_meV_per_atom": 0}, "notes_on_the_results": {"notes": ["By their coarse meshes of k-points, the list's energies can be several meV off.", "This is the lowest state found from 14 collinear starts. The list's distances and energies, per U, are from rougher runs with fewer k-points, on the structure relaxed from parallel spins. With the two compared states relaxed and with the full k-points, the best other state lies 13.2 meV per U higher. The list leaves out further states, from +31 up."]}}